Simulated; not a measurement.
{"formula": "BaYCuTe3", "space_group": "Cmcm", "property": "point defect", "of": {"defect": "F on Te's site", "site": ["Te", "8f", 0, 0.3625, 0.5613]}, "method": {"name": "r²SCAN+rVV10 supercell at one k-point, searched from several starting structures in PBEsol, corrected for its size, and set against HSE06's band edges", "program": "VASP 6.6.1, with our DFT code for the band edges and the permittivity, and pydefect 0.10.1 for the correction"}, "notes": ["Charges from +1 to −1 were calculated, in a supercell of 48 atoms whose images lie 9.9 Å apart. There, at one mean-value k-point, away from Γ, VASP relaxed twelve defect structures with PBEsol, and then, with r²SCAN+rVV10, the best at each charge that the defect held. A relaxation stops, often at its first step in the second functional, once it is predicted to gain under 4 meV more in the first or 8 meV in the second, and that gain is counted. One that runs out of steps may have up to 50 meV left. The size correction (after Kumagai and Oba) uses a static permittivity of 13.5 to 17.6 by axis. Of two sites it is on the one that is lowest at a charge of +1, by 0.74 eV in PBEsol. Its other charges were started only there, and on another site its levels may differ.", "F₂ is taken as no richer than at 1000 K and 1 bar, and all else is at 0 K.", "Only the nearest neighbours are listed, so longer bonds may be left out.", "The remaining notes are on the crystal's structure and ground state.", "r²SCAN+rVV10 puts Cu's and Ag's filled d levels too high, so such a compound's gap is typically 0.6 to 1.1 eV too narrow, and can close.", "With spin–orbit coupling a gap in r²SCAN+rVV10 is usually too narrow, so it needn't be nearer the real one than the gap without."], "structure": {"cell": {"a": 4.41, "b": 14.79, "c": 11.355}, "sites": [["Ba", "4c", 0, 0.2507, 0.25], ["Y", "4a", 0, 0, 0], ["Cu", "4c", 0, 0.5334, 0.25], ["Te", "4c", 0, 0.9306, 0.25], ["Te", "8f", 0, 0.3625, 0.5613]], "relaxed_in": "r²SCAN+rVV10", "starting_structure": "a measured one from the Crystallography Open Database"}, "values": {"host_band_gap_eV": 1.16, "stable_charges": [1, 0], "transition_levels": [{"charges": "+1/0", "above_valence_band_eV": 1.13, "below_conduction_band_eV": 0.03, "kind": "shallow donor"}], "formation_energy_with_fermi_level_at_valence_band_top_eV": {"+1": 1.25, "0": 2.38, "-1": 4.26}, "formation_energy_with_fermi_level_in_mid_gap_eV": 1.83, "growth_for_these_energies": {"favours_the_defect": "most", "chemical_potentials_from_elements_at_0_K_eV": {"F": -4.91, "Te": -0.61}, "in_equilibrium_with": ["elemental Cu", "solid BaTe from the Materials Project", "solid BaY₂Te₄ from the Materials Project", "solid YF₃ from the Materials Project"]}}, "ground_state": {"method": "r²SCAN+rVV10", "program": "our DFT code", "energy_above_hull_meV_per_atom": 0, "magnetic_order": "none"}, "notes_on_the_results": {"notes": ["Aligned by the mean electrostatic potential, HSE06's valence-band top lies 0.36 eV below r²SCAN+rVV10's, and its conduction-band bottom 0.06 eV above r²SCAN+rVV10's, whose gap is 0.74 eV with the supercell's settings. These values leave out spin–orbit coupling, which narrows the ground state's gap by 0.19 eV. Unless it is said below, a deep level stays put while those edges move, so its depth changes by that edge's shift.", "The level (+1/0) is shallow: no deeper state of its electron was found by a search that began in PBEsol, and a hydrogen-like model with a calculated band mass of 0.51 free-electron masses binds it by roughly 0.029 eV. No negative state was found to be stable in the gap (though the crossing (+1/−1) lies only 0.34 eV inside the conduction band).", "At a charge of +1, it has 2 Y at 2.24 Å, where Te had 1 Cu at 2.64 Å, 2 Y at 3.08 Å and 2 Ba at 3.50 Å (of which 2 Ba are now 4.40 to 4.44 Å away and 1 Cu is now 3.86 Å away), and lies 1.2 Å off the site, and one Cu atom has moved 1.5 Å away from the defect's site.", "At a charge of −1 it or the atoms near it can rearrange, but the best such structure that was found misses being stable by 0.72 eV where it comes nearest: it has 1 Y at 2.14 Å and 1 Ba at 2.84 Å, where Te had 1 Cu at 2.64 Å, 2 Y at 3.08 Å and 2 Ba at 3.50 Å (of which 1 Ba is now 4.68 Å away, 1 Y is now 4.10 Å away and 1 Cu is now 3.32 Å away), and lies 1.5 Å off the site.", "At a charge of −1 the extra electrons spread widely from each of the search's usual starting structures that settled in PBEsol, whose conduction band lies too low. So four distorted starting structures were relaxed again at a k-point where that band lies 0.51 eV higher. The lowest structure that kept those electrons localised was relaxed in r²SCAN+rVV10 at the usual k-point, and kept them there too."], "on_the_method": {"known_error": "Twenty donors' levels were 0.15 eV from measured ones on average, but the seven deeper than 0.1 eV were 0.4 off and the worst 1.4; formation energies were 0.5 eV off for Schottky and Frenkel pairs, nearly all in halides, and a like calculation of neutral oxygen vacancies was 0.8 eV off."}}, "run_times": {"this_property": ["Our DFT code, r²SCAN single point, 2 runs (12 atoms): 10 s (24 k-points) and 18 s (120 k-points) on 4 vCPUs (AMD EPYC).", "Our DFT code, r²SCAN single point with band energies (12 atoms, 80 k-points, bands at 82 k-points): 15 s on 16 vCPUs (AMD EPYC).", "Our DFT code, r²SCAN single point with band energies (12 atoms, 80 k-points, bands at 17 k-points): 11 s on 4 vCPUs (AMD EPYC).", "Our DFT code, HSE06 single point with band energies (12 atoms, 48 k-points, bands at 1 k-point): 3.0 min on 16 vCPUs (AMD EPYC).", "Our DFT code, HSE06 single point (12 atoms, 48 k-points): 2.6 min on 16 vCPUs (AMD EPYC).", "Our DFT code, r²SCAN single point with band energies (12 atoms, 81 k-points, bands at 4 k-points): 20 s on 4 vCPUs (AMD EPYC).", "Our DFT code, r²SCAN DFPT Γ-point phonons, permittivity and Born charges with their ground state (12 atoms, 80 k-points, 605-point k-mesh for the density and further k-points of its own for the field's response): 2.7 min on 16 vCPUs (AMD EPYC).", "pydefect, finite-size charge corrections, 12 runs: 2 to 4 s each on 4 vCPUs (AMD EPYC), summing to 31 s.", "Its runs, timed or not, include those on the perfect crystal, and any on an element, but not those behind its hull of competing phases."]}}